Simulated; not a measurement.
{"formula": "Sm3Co2Ge4", "space_group": "C2/m", "property": "Bader charges", "method": {"name": "r²SCAN, with Bader's analysis of the density", "program": "our DFT code", "known_error": "In our tests on ten compounds of lanthanides with 4f in the core, our DFT code's charge on the lanthanide was 0.03 to 0.08 e higher than VASP's, and no other element's differed by more."}, "notes": ["Sites are numbered by element in the order of the structure's list, and are given only where an element's atoms differ by 0.05 e or more.", "A Bader charge is not an oxidation state: in a salt it's usually smaller, and in an alloy it also counts how the atoms share the space.", "Our own script averages the atoms' charges, and gives any maximum of the density on a bond between two like atoms of a non-metal or metalloid to those atoms.", "Electrons between the atoms, as in an electride, count as an atom's unless the density has a maximum there.", "The remaining notes are on the crystal's structure and ground state.", "Sm is calculated as trivalent, with its 4f electrons held in the core, so their moment and levels are left out. Its PAW file is pslibrary's, regenerated with an added f projector that was set by agreement with VASP.", "r²SCAN puts the magnetic metals Cr, Fe and Co too low in energy beside many of their compounds, so one that has been made can seem unstable, most of all where that element is among its competing phases.", "A non-collinear magnetic order, of which none was calculated, may be lower.", "r²SCAN can give a metal moments that are too large, or that the real one lacks, and can choose the wrong order."], "caution": "The crystal's structure or ground state is in some doubt; see the notes after the results.", "structure": {"cell": {"a": 10.876, "b": 4.194, "c": 8.18, "beta": 107.94}, "sites": [["Sm", "2a", 0, 0, 0], ["Sm", "4i", 0.3774, 0, 0.3096], ["Co", "4i", 0.3087, 0, 0.6352], ["Ge", "4i", 0.1031, 0, 0.399], ["Ge", "4i", 0.2882, 0, 0.9203]], "relaxed_in": "r²SCAN", "starting_structure": "a calculated one from the Materials Project"}, "values": {"mean_charges_e": {"Sm": 1.45, "Co": -0.31, "Ge": -0.93}, "charges_of_unlike_sites_e": {"Ge1": -0.87, "Ge2": -1.0}, "mean_basin_volumes_Å3": {"Sm": 18.9, "Co": 14.8, "Ge": 22.7}}, "ground_state": {"method": "r²SCAN", "program": "our DFT code", "energy_above_hull_meV_per_atom": 27, "magnetic_order_without_4f_moments": "antiferromagnetic"}, "notes_on_the_results": {"notes": ["The remaining notes are on the crystal's structure and ground state.", "In its magnetic order, a distortion shifts atoms by up to 0.01 Å, which is averaged out in the structure that is given."]}, "run_times": {"this_property": ["Our DFT code, r²SCAN single point with Bader charges (18 atoms, 288 k-points, spin-polarised): 4.5 min on 16 vCPUs (AMD EPYC)."]}}